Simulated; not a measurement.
{"formula": "Cu6Zn3As4S12", "space_group": "R3", "property": "band gap", "method": {"name": "HSE06, without phonons or spin–orbit coupling, but for the values that name the coupling", "program": "dft", "known_error": "In our tests on 80 compounds of Cu or Ag, HSE06 missed the measured gap by 0.35 eV on average, and was usually too narrow."}, "notes": ["HSE06's band edges were sought on its k-mesh, at points where the ground state's bands lie at or near their edges, and where its own levels pointed to a narrower gap. So a place that symmetry doesn't fix is usually taken from those bands, and is only rough.", "Coordinates of k are in the reciprocal axes of the conventional cell."], "values": {"band_gap_eV": 1.64, "gap_type": "indirect", "valence_top_at": "Γ", "conduction_bottom_at": "near k = (0, 1, 0.17)", "least_direct_gap_eV": 1.73, "least_direct_gap_at": "Γ", "band_gap_with_spin_orbit_eV": 1.63}, "structure": {"cell": {"a": 13.43, "c": 9.141}, "sites": [["Cu", "9b", 0.037, 0.592, 0], ["Cu", "9b", 0.0526, 0.1674, 0.6776], ["Zn", "9b", 0.1067, 0.3584, 0.9963], ["As", "3a", 0, 0, 0.3121], ["As", "9b", 0.1629, 0.1168, 0.9969], ["S", "9b", 0.0311, 0.5977, 0.7501], ["S", "9b", 0.0453, 0.1694, 0.4274], ["S", "9b", 0.1052, 0.3551, 0.7393], ["S", "9b", 0.1921, 0.1317, 0.7541]], "relaxed_in": "r²SCAN", "starting_structure": "a calculated one from the Materials Cloud three-dimensional crystals database, as copied in the data set Massive Atomic Diversity"}, "ground_state": {"method": "r²SCAN", "program": "dft", "energy_above_hull_meV_per_atom": 32, "band_gap_eV": 0.92, "magnetic_order": "none"}, "notes_on_the_results": {"notes": ["The gap with spin–orbit coupling is HSE06's, less the 0.01 eV that the coupling takes from the gap in r²SCAN on this structure."]}, "run_times": {"this_property": ["HSE06 single point with band energies (25 atoms, 28 k-points, bands at 2 k-points): 2.0 min on 16 vCPUs (AMD EPYC).", "r²SCAN+SOC single point with band energies (25 atoms, 3×3×3 k-mesh, with a search for the band edges over many further k-points): 1.8 min on 16 vCPUs (AMD EPYC).", "Together these used 60 vCPU-minutes.", "Of these, the runs added for a study of the band edges with spin–orbit coupling (methods run: r²SCAN+SOC) used 28 vCPU-minutes.", "A calculation may also rest on runs that weren't added for it."]}}